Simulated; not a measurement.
{"property": "capture of carriers at a defect's level", "host": "α-quartz SiO₂", "formula": "SiO2", "space_group": "P3_221", "defect": "Re on a site of Si", "symbol": "Re_Si", "level": "(0/-1)", "series": ["Capture at the levels of Re_Si in α-quartz SiO₂", "Capture at the (0/-1) level of Re_Si in α-quartz SiO₂, alone and with a neighbouring defect", "Capture at the (0/-1) level of defects on a site of Si in α-quartz SiO₂", "Capture at the (0/-1) level of Re on a cation's site, in several hosts"], "method": "Every value is calculated by DFT, and not measured, in our plane-wave PAW DFT code. Each is under its method's name: the screened hybrid HSE06; DD-r²SCAN, which is r²SCAN with a share of 1/ε∞ = 0.417 of unscreened exact exchange; the middle-range hybrid HISS; or plain r²SCAN, whose gap is too narrow. The cell has 144 sites, on r²SCAN's lattice, with one mean-value k-point and smooth cutoffs centred on 510 eV (HSE06 and HISS) and 540 eV (DD-r²SCAN and r²SCAN). Each charge's start came from a search of many sites, shapes and spins in r²SCAN and HSE06. HSE06 relaxed those starts. To find two states that a downhill path joins, one charge's structure is then given the other charge and relaxed. Each method relaxed both states at those spins, and followed each along the line through the minima, with closed shells kept unpolarised. Lower electronic states were searched for at both minima's structures, and not at the other points. The points take a looser SCF tolerance than the default, which moved a test's energy by under 0.2 meV. Where the carrier leaves its orbital on the defect, the difference of the two curves is extended as a straight line. Levels have Kumagai and Oba's correction (Phys. Rev. B 89, 195205), and count from that method's own band edges. The ions beyond the cell are added, as a second vibration that a point charge displaces, to the relaxation energies, Huang–Rhys factors, light, barriers and cross-sections. Cross-sections follow Alkauskas, Yan and Van de Walle (Phys. Rev. B 90, 075202), on each method's anharmonic curves. All take HSE06's electron–phonon coupling with the bands within 26 meV of the edge, uncorrected for the cell's charge, and a point charge's Sommerfeld factor at HSE06's harmonic mean mass. That analysis is by our own code. There is no spin–orbit coupling, dispersion term, vibrational entropy or narrowing of the gap by vibrations.", "lab_check": {"result": "This kind missed most of the marks that were set before it was compared with measurements. Only its levels passed. The figures are HSE06's, mostly for Si, Ge and GaN, and no gate oxide or silicon nitride was checked.", "levels": "Passed in HSE06 and DD-r²SCAN, and missed in the other two. 55 of 57 were found, and missed by 0.13 eV on average (10% of the gap), and by up to 0.67. DD-r²SCAN's missed by 0.13, HISS's by 0.18 and r²SCAN's by 0.28. Differences within a host missed by 0.14 eV, which is 90% of their mean size, though those over 0.2 eV had the right sign in 93% of pairs. The only three in oxides (Ga₂O₃ and ZnO) were all about 0.4 eV too shallow (34 to 71% of their depth). HSE06's gaps of GaN and AlN are 8% too narrow, and the other hybrids' 5 to 16% too wide. Oxides' gaps may be further off.", "relaxation_energies": "Missed. 20 were too large by 0.17 eV on average (53% of the measured mean), as an offset and not a factor, and the other hybrids' were larger still. In GaN about 0.07 eV of that comes from how the measured ones are defined. Changes within a host were good to 28%, and those over 0.1 eV had the right sign in 96% of pairs. Ten phonon energies were 37% too low, largely as they leave out the ions beyond the cell.", "light": "Missed. All 16 energies were too low, by 0.45 eV on average (17%; DD-r²SCAN's missed by 12% and HISS's by 11%) and by up to 1.3 in ZnO, though changes over 0.2 eV within a host all had the right sign. Ten widths in GaN were within 11% on average, but their order was unreliable.", "cross_sections": "Missed badly. 30 of 44 got a value. The 16 that release under three times their relaxation energy were off by a median factor of 10, and by up to 10⁵. The other 14 were off by a median factor of about 6,000, and by up to 10¹⁰ or more, nearly all too low, as were all 7 at attractive centres.", "barriers": "Missed. The cross-sections' own had a value for only 11, which missed by 0.02 eV on average, or as much as their size. Of the 16 classical barriers on the curves, 8 were under 0.1 eV, and the rest were 0.12 to 2.3 eV. So a high barrier or a small cross-section here doesn't show that the real capture is slow."}, "known_error": "A random sample, of 69 levels of 25 defects, was repeated in HSE06 in a cell about twice as large, at one k-point. In gaps over 2 eV the levels moved by 0.3% of the gap on average, the relaxation energies by 1.5% of their mean and the barriers by 5% of theirs. In narrower gaps those were 1.3%, 7% and 27%, the last mostly in a few cases. Cross-sections typically moved under twofold, but at worst by over 10⁵ (in Ge). By the later, fuller set of those repeats, about one in nine distances between the minima, and one in seven Huang–Rhys factors, moved by 10% or more. Searching 26 crossings in all coordinates changed their barriers by about 20% of their mean, and lowered 5 by over 0.1 eV. In a small cell, VASP's HSE06 repeated 172 sums of the two relaxation energies to 0.3% of their mean in the wider gaps, and to 0.5% in the narrower. In one more it ended in another electronic state, and was 55% higher. A barrier that rests on an extended curve is rough. Searching 47 defects again, with three times the random moves, found a state that was over 0.1 eV lower at 5 of their 154 stable charges (3%), all in oxides.", "definitions": "Q is the mass-weighted distance along the straight line from the higher charge's minimum (x = 0) to the lower's (x = 1). A charge's relaxation energy is its energy at the other's structure above its own minimum. Its phonon energy is from the cell's curvature along Q about that minimum, and its Huang–Rhys factor counts the phonons in its relaxation. A barrier on the curves is the least classical energy at which the two states meet, with the carrier at its band's edge. Tunnelling or a crossing off the line can make a real activation energy far lower, and a repulsive centre's field adds to it. Marcus's is (released − λ)²/4λ, for the mean relaxation energy λ, where the two are within twofold. A capture is inverted if it releases more than the final charge's relaxation energy. Light's energies are vertical ones, between the level and that band's edge. They're given where they lie in the gap and both charges keep the carrier on the defect, and don't show that it glows. A width is at half height, for a Gaussian. It takes one vibration along the line for all those in the cell, and so is narrower than they would give wherever soft and stiff ones both take part. A cross-section is for direct capture by many phonons alone, into one final structure, and is the coefficient over √(3kT/m), with the density-of-states mass. It leaves out capture through excited or hydrogen-like states, other vibrations, Auger capture and light, so a real one can be far larger. The carrier is taken to be in its band, though many oxides trap holes by themselves. A host's atom between the sites, with an empty site beside it, has sometimes just swung aside by about 1 Å, with its bonds whole. A small v is a vacancy.", "notes_with_values_in_HSE06_unless_they_name_another_method": ["Some of these results are doubtful; see the notes after them."], "band_gap_eV": {"HSE06": 7.82, "DD-r²SCAN": 10.58, "HISS": 8.97, "r²SCAN": 6.61}, "level_above_valence_band_eV": {"HSE06": 5.84, "DD-r²SCAN": 7.35, "HISS": 6.47, "r²SCAN": 5.0}, "distance_between_the_minima_u½Å": {"HSE06": 3.06, "DD-r²SCAN": 3.18, "HISS": 3.14, "r²SCAN": 2.96}, "longest_move_of_an_atom_Å": {"HSE06": 0.33, "DD-r²SCAN": 0.35, "HISS": 0.34, "r²SCAN": 0.32}, "part_of_each_relaxation_energy_from_ions_beyond_the_cell_eV": 0.33, "states": [{"charge": 0, "net_spin_μB": 1, "structure_in_HSE06": "One Re lies on a 4-fold site of Si, with 4 O at 1.85 to 1.89 Å.", "relaxation_energy_eV": {"HSE06": 1.39, "DD-r²SCAN": 1.43, "HISS": 1.44, "r²SCAN": 1.32}, "phonon_energy_meV": {"HSE06": 29, "DD-r²SCAN": 30, "HISS": 29, "r²SCAN": 30}, "Huang_Rhys_factor": {"HSE06": 39.0, "DD-r²SCAN": 40.0, "HISS": 40.0, "r²SCAN": 36.0}}, {"charge": -1, "net_spin_μB": 2, "structure_in_HSE06": "One Re lies on a 4-fold site of Si, with 4 O at 1.91 to 1.96 Å.", "relaxation_energy_eV": {"HSE06": 1.46, "DD-r²SCAN": 1.59, "HISS": 1.55, "r²SCAN": 1.4}, "phonon_energy_meV": {"HSE06": 33, "DD-r²SCAN": 33, "HISS": 33, "r²SCAN": 33}, "Huang_Rhys_factor": {"HSE06": 37.0, "DD-r²SCAN": 40.0, "HISS": 39.0, "r²SCAN": 35.0}}], "electron_capture": {"reaction": "Re_Si(0) + e⁻ → Re_Si(-1)", "centre": "neutral", "energy_released_eV": {"HSE06": 1.98, "DD-r²SCAN": 3.23, "HISS": 2.5, "r²SCAN": 1.61}, "barrier_rests_on_an_extended_curve_in": "HSE06, DD-r²SCAN, HISS and r²SCAN", "barrier_on_the_curves_eV": {"HSE06": 0.04, "r²SCAN": 0.01}, "Marcus's_barrier_eV": {"HSE06": 0.05, "DD-r²SCAN": 0.49, "HISS": 0.17, "r²SCAN": 0.01}, "emitted_light_eV": {"HSE06": 0.52, "DD-r²SCAN": 1.64, "HISS": 0.95, "r²SCAN": 0.21}, "its_width_at_0_K_eV": {"DD-r²SCAN": 0.67, "HISS": 0.66}, "absorbed_light_that_frees_the_carrier_eV": {"HSE06": 3.37, "DD-r²SCAN": 4.66, "HISS": 3.94, "r²SCAN": 2.93}, "doubts_on_the_cross_section": "The coupling along the line is very weak, as it is where symmetry forbids it, so other vibrations, or a band just past the edge, may carry the capture. With the coupling at Re_Si(0) instead, HSE06 gives 2.2e-19 cm².", "direct_multiphonon_cross_section_at_300_K_cm²": {"HSE06": 3.7e-18, "DD-r²SCAN": 1.6e-21, "HISS": 4.3e-19, "r²SCAN": 8.3e-18}, "its_range_among_the_hybrids_in_decades": 3.4, "in_HSE06": {"coupling_eV_per_u½Å": 0.0009, "coupling_taken_at": "Re_Si(-1)", "Sommerfeld_factor_at_300_K": 1.0, "coefficient_at_300_K_cm³_per_s": 6.2e-11, "cross_section_cm²": {"150 K": 4e-18, "450 K": 3.6e-18}, "its_activation_energy_near_300_K_eV": 0.0}}, "hole_capture": {"reaction": "Re_Si(-1) + h⁺ → Re_Si(0)", "centre": "attractive", "energy_released_eV": {"HSE06": 5.84, "DD-r²SCAN": 7.35, "HISS": 6.47, "r²SCAN": 5.0}, "barrier_rests_on_an_extended_curve_in": "HSE06, DD-r²SCAN, HISS and r²SCAN", "barrier_on_the_curves_eV": {"HSE06": "over 2.5", "DD-r²SCAN": "over 2.5", "HISS": "over 2.5", "r²SCAN": "over 2.5"}, "Marcus's_barrier_eV": {"HSE06": "over 2.5", "DD-r²SCAN": "over 2.5", "HISS": "over 2.5", "r²SCAN": 2.43}, "emitted_light_eV": {"HSE06": 4.45, "DD-r²SCAN": 5.92, "HISS": 5.03, "r²SCAN": 3.68}, "its_width_at_0_K_eV": {"HSE06": 0.63, "DD-r²SCAN": 0.63, "HISS": 0.63, "r²SCAN": 0.62}, "absorbed_light_that_frees_the_carrier_eV": {"HSE06": 7.3, "DD-r²SCAN": 8.94, "HISS": 8.02, "r²SCAN": 6.39}, "doubts_on_the_cross_section": "In HSE06 the capture releases over three times its relaxation energy, where one vibration gives far too little, and other routes usually take over. An attractive centre often captures much faster through its hydrogen-like states.", "direct_multiphonon_cross_section_at_300_K_cm²": {"HSE06": "under 1e-24", "DD-r²SCAN": "under 1e-24", "HISS": "under 1e-24", "r²SCAN": "under 1e-24"}, "in_HSE06": {"coupling_eV_per_u½Å": 0.015, "coupling_taken_at": "Re_Si(0)", "Sommerfeld_factor_at_300_K": 63.0}}, "agreement_between_methods": {"the_level_lies": {"in the gap's upper half": "HSE06, DD-r²SCAN, HISS and r²SCAN"}, "the_lower_barrier_on_the_curves_is": {"the electron's": "HSE06, DD-r²SCAN, HISS and r²SCAN"}, "the_electron's_capture_is": {"inverted": "HSE06, DD-r²SCAN, HISS and r²SCAN"}, "the_hole's_capture_is": {"inverted": "HSE06, DD-r²SCAN, HISS and r²SCAN"}, "range_of_λ_among_the_hybrids_as_percent_of_its_mean": 6}, "atoms_in_HSE06": {"orbital_that_takes_the_carrier": "By Löwdin's projections at x = 0.5 and one k-point, which can make like atoms differ, it has 70% on Re1 (mostly d), 7% on O4 (mostly p), 6% on O3 (mostly p), 6% on O1 (mostly p) and 5% on O2 (mostly p), and 0% on the half of the atoms that is furthest from the defect.", "bonds_and_near_distances_that_change_most_Å_from_0_to_-1": ["O4–Re1 1.885 → 1.960", "O1–Re1 1.852 → 1.916", "O3–Re1 1.884 → 1.945", "O2–Re1 1.853 → 1.908", "O4–Si1 1.622 → 1.587", "Si2–O3 1.622 → 1.590"], "columns": "atom | place at x = 0, in Å from the defect's middle | move to x = 1, in Å | moments at x = 0 and 1, in μB | Bader charges likewise", "nearest_atoms": ["Re1 | 0.00 0.00 0.00 | -0.04 -0.04 -0.01 | 0.74 1.58 | 2.17 1.75", "O1 | -1.00 -0.71 1.38 | 0.09 -0.05 0.15 | 0.05 0.07 | -1.37 -1.46", "O2 | -0.14 -1.25 -1.36 | -0.10 0.05 -0.15 | 0.05 0.06 | -1.37 -1.45", "O3 | 1.45 0.73 0.96 | -0.16 0.06 0.19 | 0.06 0.10 | -1.37 -1.46", "O4 | -0.08 1.60 -0.99 | 0.15 -0.13 -0.26 | 0.06 0.10 | -1.37 -1.47", "Si1 | -1.34 2.09 -1.89 | 0.08 -0.07 -0.04 | 0.01 0.02 | 3.34 3.33", "Si2 | 2.49 -0.09 1.89 | -0.09 0.03 0.02 | 0.01 0.02 | 3.34 3.33"]}, "curves_in_HSE06": {"columns": "x | Q in u½Å | the cell's energy in eV above its own minimum, of Re_Si(0) | of Re_Si(-1). Brackets mark a point that the curve leaves out, as one charge's electrons are changing their state there or before it, and a dash one that wasn't obtained.", "points": ["-1.84 | -5.63 | 2.279 | –", "-1.28 | -3.93 | 1.367 | –", "-0.81 | -2.48 | 0.579 | –", "-0.37 | -1.14 | 0.129 | (1.818)", "0.00 | 0.00 | 0.000 | 1.132", "0.25 | 0.77 | 0.062 | 0.653", "0.50 | 1.53 | 0.255 | 0.297", "0.75 | 2.30 | 0.585 | 0.075", "1.00 | 3.06 | 1.055 | 0.000", "1.34 | 4.11 | 1.905 | 0.146", "1.69 | 5.18 | 3.015 | 0.604", "2.05 | 6.27 | (4.413) | 1.401", "2.43 | 7.43 | – | 2.598"]}, "host_crystal": {"primitive_cell_Å": ["4.9192 0.0000 0.0000", "-2.4596 4.2602 0.0000", "0.0000 0.0000 5.4160"], "supercell_matrix": [[-2, 1, 0], [-2, -3, 0], [2, 1, 2]], "nearest_image_Å": 13, "means_over_directions_in_r²SCAN": {"optical_permittivity": 2.4, "static_permittivity": 4.5, "mean_longitudinal_optical_phonon_meV": 124}, "masses_of_one_band_and_valley_in_HSE06": {"electron": {"density_of_states": 0.49, "harmonic_mean": 0.49}, "hole": {"density_of_states": 4.2, "harmonic_mean": 3.0}}}, "notes_on_the_results": {"notes_with_values_in_HSE06_unless_they_name_another_method": ["At the other charge's structure Re_Si(0) has a lower electronic state than the one whose values are given: by 0.08 eV in DD-r²SCAN (net spin 3 μB).", "This Re_Si(-1) lies 0.04 eV above the lowest that was found at that charge, which has a net spin of 4 μB against this one's 2. The level between the two charges' lowest states is at 5.80 eV from the valence band's edge.", "When the lowest Re_Si(-1) was given a hole, it relaxed to a state 0.24 eV above the lowest Re_Si(0), which has a net spin of 1 μB against this one's 3.", "One carrier changes the net spin by only 1 μB, so no single capture joins the two charges' lowest states.", "A level that involves a strongly relaxed state can depend on the cell. "]}, "run_times": ["HSE06 relaxation and search for lower electronic states in our DFT code, 3 runs (144 atoms): 23 to 44 s each on one H200.", "HSE06 relaxation and search for lower electronic states in our DFT code (144 atoms): 33 s on one H100.", "HSE06 in our DFT code: both charges' relaxations, the points of both curves, and the searches for lower electronic states (144 atoms): 241 s on one H200.", "HSE06 relaxation of the perfect supercell, and band edges in the primitive cell, in our DFT code (144 atoms): 15 s on one H200.", "HSE06 electron–phonon couplings with the band edges in our DFT code (144 atoms): 134 s on one H200.", "DD-r²SCAN in our DFT code: both charges' relaxations, the points of both curves, and the searches for lower electronic states (144 atoms): 540 s on one H200.", "DD-r²SCAN relaxation of the perfect supercell, and band edges in the primitive cell, in our DFT code (144 atoms): 14 s on one H200.", "HISS in our DFT code: both charges' relaxations, the points of both curves, and the searches for lower electronic states (144 atoms): 413 s on one H100.", "HISS relaxation of the perfect supercell, and band edges in the primitive cell, in our DFT code (144 atoms): 24 s on one H200.", "r²SCAN in our DFT code: both charges' relaxations, the points of both curves, and the searches for lower electronic states (144 atoms): 858 s on 32 vCPUs (AMD EPYC).", "r²SCAN relaxation of the perfect supercell, and band edges in the primitive cell, in our DFT code (144 atoms): 10 s on 32 vCPUs (AMD EPYC)."]}